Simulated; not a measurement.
{"formula": "RbKSeO3", "space_group": "P-3m1", "property": "effective masses", "method": {"name": "r²SCAN without spin–orbit coupling or phonons, as the bare bands' conductivity masses, averaged over each edge's carriers at 300 K", "program": "The DFT code and BoltzTraP2 26.3.1", "known_error": "We have no test on bands as narrow as its holes', whose masses depend strongly on the functional, and whose real carriers often hop as small polarons, while in our tests the electrons' masses of 12 semiconductors were 8% off HSE06's."}, "notes": ["A carrier's mass is the harmonic mean over directions.", "The distance to the next band is the least at one k-point, among the states within 0.1 eV of the edge.", "The remaining notes are on the crystal's structure and ground state.", "The gap in r²SCAN is typically 20 to 30% too narrow, by our tests."], "values": {"electron_mass_mₑ": 1.6, "electron_masses_by_direction_mₑ": {"in the ab plane": 1.4, "along c": 2.2}, "electron_density_of_states_mass_mₑ": 2.4, "effective_density_of_conduction_states_at_300_K_per_cm3": 9.3e+19, "conduction_bottom_at": "K", "distance_to_the_next_conduction_band_eV": 0.56, "hole_mass_mₑ": 5.1, "hole_masses_by_direction_mₑ": {"in the ab plane": 10, "along c": 2.6}, "hole_density_of_states_mass_mₑ": 5.0, "effective_density_of_valence_states_at_300_K_per_cm3": 2.8e+20, "valence_top_at": "A", "distance_to_the_next_valence_band_eV": 0.02}, "structure": {"cell": {"a": 6.185, "c": 7.173}, "sites": [["Rb", "2d", "1/3", "2/3", 0.1508], ["K", "1a", 0, 0, 0], ["K", "1b", 0, 0, 0.5], ["Se", "2d", "1/3", "2/3", 0.6653], ["O", "6i", 0.1902, 0.8098, 0.7661]], "relaxed_in": "r²SCAN", "starting_structure": "a calculated one from the Open Quantum Materials Database"}, "ground_state": {"method": "r²SCAN", "program": "dft", "energy_above_hull_meV_per_atom": 0, "magnetic_order": "none"}, "notes_on_the_results": {"notes": ["The remaining notes are on the crystal's structure and ground state.", "The crystal's relaxation began in space group P-3 with 12 atoms in the primitive cell, and ended within 0.03 Å of the higher symmetry of space group P-3m1."]}, "run_times": {"this_property": ["r²SCAN single point with band energies, 2 runs (12 atoms, 4×4×4 k-mesh): 10 s (bands at 11 k-points) and 22 s (bands at 52 k-points) on 4 vCPUs (Intel Xeon).", "r²SCAN single point with band energies, 3 runs (12 atoms, 4×4×4 k-mesh): from 10 s (bands at 283 k-points) to 17 s (bands at 320 k-points) on 16 vCPUs (Intel Xeon), summing to 39 s.", "BoltzTraP2, band interpolation and Boltzmann transport (12 atoms, 6 bands, 306 irreducible k-points): 4 s on 4 vCPUs (AMD EPYC).", "Together these used 13 vCPU-minutes."]}}